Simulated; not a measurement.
{"material": "amorphous MgSiO₃ on Si", "family": "amorphous insulators on silicon, germanium and other cubic channels", "design": {"channel": "Si", "host": "Mg", "guest": "Si", "share": 0.5, "nitrogen": 0}, "what": "one periodic stack of amorphous MgSiO₃ and Si(001), with two interfaces", "formula": "Mg27O97Si115", "method": "A stack is periodic, with two abrupt interfaces on Si(001), and has no native oxide, interlayer, hydrogen or fixed charge. The insulator has just enough extra anions to take the electrons of the faces' cut bonds. The insulator was melted and quenched between the faces by the learned potential PET-MAD, with every mass set to 25 u, under restraints that keep the channel whole, its back bonds free of anions, the anions apart and the film unpolarised. Then r²SCAN relaxed it for up to about eight steps at one k-point, with the channel's inner planes held, and lined up the two sides by the potentials at their atoms. The insulator's edges are medians over 6 cells of the glass alone, which PET-MAD quenched and r²SCAN relaxed. They are from PBE0 with 1/ε∞ of exact exchange, in one snapshot of PET-MAD's zero-point and 300 K vibrations. The channel's edges are HSE06's at r²SCAN's lattice, with the valence edge raised as spin–orbit coupling raises r²SCAN's. The code is our DFT code, but for the channel's lattice and spin–orbit shift and the glass's ε∞, which are VASP's.", "check_against_measurements": {"summary": "This method failed its check, against internal photoemission from one group on 12 channels and photoemission from seven groups on silicon. Between channels, a change in the insulator's conduction edge over the channel's valence edge was 0.68 eV off (root mean square), where 0.5 was allowed and predicting no change gives 0.70. A change of insulator was 0.69 eV off for electrons, against 0.64, and 0.87 for holes, against 0.92. Without silica, both were about twice as far off as predicting no change. Against internal photoemission, the conduction edges of insulators other than silica lay 0.5 eV too low on silicon, on average, and 0.5 eV too high on germanium. Barriers for holes were 0.7 eV too high on average, and Al₂O₃'s and HfO₂'s on silicon 0.9 to 2.3 eV too high. Nine of the alloy channels weren't compared, SiGe among them. The channel's gap, which the barrier for electrons subtracts, is unchecked, as are the density, the permittivity and the bonds.", "properties": {}}, "caveats": ["The potential feels no long-range field, and it sets where the ions near the interface end up, and so the interface's dipole. Melting eight pairs again in r²SCAN moved their mean barriers by up to 0.7 eV, and the standard errors leave that out.", "A stack has a gap if r²SCAN gives it over 0.3 eV at its one k-point. The others are averaged in, and the mean is unsound if they are the majority.", "By our own rule, a cell is partly crystallised if its cations' strongest Bragg peak is over half a perfect crystal's. Glassy ones have 0.15 to 0.4 of it, and some lie between.", "The hybrid's gaps of these glasses can miss those of real films by about 2 eV either way. Silica's is 9.9 eV against a measured 8.9 (Afanas'ev and Stesmans, 2000)."], "against_photoemission": "This very pair wasn't compared. In the check's Si₀.₆Hf₀.₄O₂ on Si, the insulator's conduction edge over the channel's valence edge is 0.28 eV above one group's measured value, and the barrier for holes is 1.22 eV above one group's measured value. In the check's MgO on Si, the insulator's conduction edge over the channel's valence edge is 0.80 eV below one group's measured value, and the barrier for holes is 0.31 eV above what follows from that group's gap of the insulator. In the check's SiO₂ on Si, the insulator's conduction edge over the channel's valence edge is 0.11 eV below the median of 3 series of measurements (whose values span 0.2 eV), and the barrier for holes is 1.13 eV above the median of 5 series of measurements (whose values span 0.5 eV). This design may miss by another amount.", "this_stack": {"electron_barrier_ev": 2.591, "hole_barrier_ev": 4.153, "r2scan_gap_at_one_k_point_ev": 1.207}, "mean_of_all_stacks": {"electron_barrier_ev": 2.163, "hole_barrier_ev": 4.581, "percent_with_a_gap": 90.0}, "partly_crystallised": false, "strongest_bragg_peak_of_the_cations": 0.272, "mean_atom_of_the_channel_faces": {"bonds_to_insulator_anions": 2.0, "bonds_to_insulator_cations": 0.062, "bonds_along_the_face": 0.0, "share_with_under_four_bonds": 0.0}, "largest_force_left_ev_angstrom": 0.122, "quench_ps": 14.1, "structure_from_learned_potential": {"lattice_angstrom": [[10.88, 0.0, 0.0], [0.0, 10.88, 0.0], [0.0, 0.0, 32.294]], "sites_fractional": [["Si", 0.0485, 0.0369, 0.4227], ["Si", 0.2523, 0.2508, 0.4151], ["Si", 0.963, 0.4824, 0.4222], ["Si", 0.2705, 0.753, 0.4184], ["Si", 0.468, 0.972, 0.4234], ["Si", 0.7599, 0.2675, 0.4189], ["Si", 0.4459, 0.4711, 0.4232], ["Si", 0.7669, 0.7543, 0.4268], ["Si", 0.1185, 0.3811, 0.3806], ["Si", 0.3777, 0.119, 0.3777], ["Si", 0.1279, 0.8751, 0.3811], ["Si", 0.3707, 0.6161, 0.375], ["Si", 0.6133, 0.3797, 0.382], ["Si", 0.8778, 0.1201, 0.3828], ["Si", 0.6231, 0.8678, 0.3852], ["Si", 0.871, 0.6281, 0.3785], ["Si", 0.9967, 0.2491, 0.3382], ["Si", 0.2491, 0.9972, 0.3363], ["Si", 0.0005, 0.7523, 0.3379], ["Si", 0.2424, 0.4967, 0.3354], ["Si", 0.501, 0.2499, 0.3373], ["Si", 0.7491, 0.9945, 0.3405], ["Si", 0.5029, 0.7478, 0.338], ["Si", 0.7429, 0.5007, 0.3379], ["Si", 0.125, 0.125, 0.2948], ["Si", 0.375, 0.375, 0.2948], ["Si", 0.125, 0.625, 0.2948], ["Si", 0.375, 0.875, 0.2948], ["Si", 0.625, 0.125, 0.2948], ["Si", 0.875, 0.375, 0.2948], ["Si", 0.625, 0.625, 0.2948], ["Si", 0.875, 0.875, 0.2948], ["Si", 0.0, 0.0, 0.2527], ["Si", 0.25, 0.25, 0.2527], ["Si", 0.0, 0.5, 0.2527], ["Si", 0.25, 0.75, 0.2527], ["Si", 0.5, 0.0, 0.2527], ["Si", 0.75, 0.25, 0.2527], ["Si", 0.5, 0.5, 0.2527], ["Si", 0.75, 0.75, 0.2527], ["Si", 0.125, 0.375, 0.2106], ["Si", 0.375, 0.125, 0.2106], ["Si", 0.125, 0.875, 0.2106], ["Si", 0.375, 0.625, 0.2106], ["Si", 0.625, 0.375, 0.2106], ["Si", 0.875, 0.125, 0.2106], ["Si", 0.625, 0.875, 0.2106], ["Si", 0.875, 0.625, 0.2106], ["Si", 0.0, 0.25, 0.1684], ["Si", 0.25, 0.0, 0.1684], ["Si", 0.0, 0.75, 0.1684], ["Si", 0.25, 0.5, 0.1684], ["Si", 0.5, 0.25, 0.1684], ["Si", 0.75, 0.0, 0.1684], ["Si", 0.5, 0.75, 0.1684], ["Si", 0.75, 0.5, 0.1684], ["Si", 0.125, 0.125, 0.1263], ["Si", 0.375, 0.375, 0.1263], ["Si", 0.125, 0.625, 0.1263], ["Si", 0.375, 0.875, 0.1263], ["Si", 0.625, 0.125, 0.1263], ["Si", 0.875, 0.375, 0.1263], ["Si", 0.625, 0.625, 0.1263], ["Si", 0.875, 0.875, 0.1263], ["Si", 0.0006, 0.998, 0.0858], ["Si", 0.2515, 0.2484, 0.0834], ["Si", 0.0037, 0.4971, 0.0825], ["Si", 0.2518, 0.7476, 0.0823], ["Si", 0.4981, 0.0027, 0.0839], ["Si", 0.7517, 0.2502, 0.0843], ["Si", 0.4954, 0.5057, 0.0827], ["Si", 0.7567, 0.7477, 0.0849], ["Si", 0.1261, 0.3694, 0.0393], ["Si", 0.3772, 0.1257, 0.0394], ["Si", 0.1273, 0.8792, 0.043], ["Si", 0.3697, 0.6268, 0.0352], ["Si", 0.6329, 0.3841, 0.0437], ["Si", 0.876, 0.1198, 0.0437], ["Si", 0.631, 0.8779, 0.0457], ["Si", 0.8867, 0.6286, 0.0406], ["Si", 0.0076, 0.2269, 0.9997], ["Si", 0.2204, 0.0237, 0.9994], ["Si", 0.9993, 0.7699, 0.9975], ["Si", 0.2772, 0.4581, 0.9948], ["Si", 0.5022, 0.2688, 0.0025], ["Si", 0.7763, 0.9712, 0.0017], ["Si", 0.5243, 0.7492, 0.0021], ["Si", 0.7278, 0.5388, 0.0026], ["O", 0.466, 0.2073, 0.7055], ["O", 0.0558, 0.0374, 0.8099], ["O", 0.3863, 0.097, 0.8192], ["O", 0.3501, 0.3544, 0.436], ["Mg", 0.8694, 0.7591, 0.6656], ["Mg", 0.4827, 0.6404, 0.876], ["Mg", 0.2643, 0.2666, 0.627], ["O", 0.2864, 0.0251, 0.7386], ["O", 0.5555, 0.868, 0.6261], ["O", 0.6226, 0.5338, 0.8945], ["Si", 0.2488, 0.5765, 0.838], ["Si", 0.019, 0.9692, 0.8529], ["O", 0.0009, 0.2292, 0.7126], ["Mg", 0.7225, 0.2879, 0.776], ["O", 0.4587, 0.6546, 0.7443], ["O", 0.2831, 0.4956, 0.5175], ["O", 0.117, 0.1299, 0.9847], ["O", 0.4239, 0.0784, 0.6206], ["Si", 0.4199, 0.9311, 0.6259], ["Si", 0.2339, 0.3799, 0.9039], ["O", 0.7614, 0.2812, 0.716], ["O", 0.1781, 0.2513, 0.7821], ["Si", 0.8368, 0.0432, 0.6326], ["Si", 0.6778, 0.3127, 0.505], ["Si", 0.4082, 0.0652, 0.5091], ["O", 0.5423, 0.3227, 0.5209], ["O", 0.7589, 0.013, 0.9536], ["Si", 0.4272, 0.3493, 0.6974], ["O", 0.3099, 0.4835, 0.8737], ["O", 0.1006, 0.3245, 0.6439], ["O", 0.9254, 0.4644, 0.6935], ["O", 0.9503, 0.5434, 0.4695], ["O", 0.1906, 0.719, 0.7521], ["O", 0.6215, 0.6394, 0.9899], ["O", 0.574, 0.2612, 0.6144], ["Mg", 0.461, 0.0731, 0.7468], ["O", 0.3545, 0.2627, 0.5765], ["O", 0.4555, 0.5577, 0.4646], ["O", 0.8363, 0.6389, 0.8114], ["O", 0.2243, 0.4617, 0.9476], ["O", 0.1011, 0.3536, 0.8857], ["O", 0.3052, 0.2467, 0.9098], ["Mg", 0.755, 0.1903, 0.9484], ["Si", 0.8648, 0.1353, 0.5401], ["Si", 0.0574, 0.1991, 0.6668], ["O", 0.3228, 0.4067, 0.7328], ["O", 0.7837, 0.2583, 0.5356], ["Mg", 0.0078, 0.7027, 0.5551], ["O", 0.8324, 0.1859, 0.813], ["Si", 0.4716, 0.7223, 0.7885], ["Mg", 0.5968, 0.5972, 0.7047], ["O", 0.1594, 0.7722, 0.5479], ["O", 0.962, 0.7212, 0.7151], ["Si", 0.8001, 0.5893, 0.5905], ["O", 0.8533, 0.8654, 0.4453], ["O", 0.1437, 0.9488, 0.8798], ["O", 0.6921, 0.2317, 0.4617], ["Mg", 0.6391, 0.223, 0.6737], ["Mg", 0.1762, 0.784, 0.9075], ["Mg", 0.0482, 0.5085, 0.6531], ["O", 0.1248, 0.885, 0.6939], ["Si", 0.7989, 0.12, 0.8562], ["Si", 0.4744, 0.2197, 0.8178], ["O", 0.2104, 0.4919, 0.798], ["O", 0.398, 0.3701, 0.989], ["O", 0.8087, 0.0616, 0.5813], ["O", 0.3525, 0.754, 0.9073], ["Mg", 0.5495, 0.4435, 0.6267], ["O", 0.5055, 0.8396, 0.9622], ["O", 0.3641, 0.3819, 0.6542], ["Si", 0.7594, 0.5713, 0.9113], ["Mg", 0.7305, 0.8124, 0.8536], ["O", 0.5383, 0.2482, 0.8619], ["O", 0.351, 0.92, 0.6704], ["O", 0.7223, 0.5756, 0.7466], ["O", 0.7264, 0.4494, 0.492], ["O", 0.0342, 0.9812, 0.4714], ["Si", 0.1103, 0.7414, 0.7115], ["O", 0.6789, 0.4346, 0.8108], ["O", 0.6982, 0.7237, 0.6739], ["O", 0.9066, 0.8335, 0.5283], ["O", 0.1607, 0.63, 0.68], ["O", 0.7879, 0.717, 0.9056], ["O", 0.2385, 0.6728, 0.4597], ["O", 0.395, 0.339, 0.8048], ["Si", 0.4558, 0.8589, 0.9152], ["Si", 0.2351, 0.9852, 0.6937], ["Si", 0.8164, 0.5629, 0.4926], ["O", 0.8639, 0.4988, 0.8844], ["Si", 0.8957, 0.3411, 0.719], ["O", 0.7008, 0.0062, 0.8525], ["O", 0.8744, 0.3626, 0.4265], ["Mg", 0.3665, 0.3403, 0.5207], ["O", 0.9207, 0.2679, 0.9609], ["Si", 0.4769, 0.1827, 0.5876], ["O", 0.4315, 0.0036, 0.9007], ["O", 0.7256, 0.0759, 0.6611], ["Si", 0.3374, 0.6089, 0.4934], ["O", 0.4804, 0.8693, 0.7907], ["O", 0.7211, 0.4801, 0.6062], ["O", 0.7737, 0.2375, 0.8895], ["O", 0.9324, 0.6274, 0.6132], ["O", 0.3149, 0.1762, 0.4981], ["Mg", 0.2489, 0.0661, 0.9086], ["O", 0.038, 0.7622, 0.9485], ["O", 0.367, 0.8629, 0.4305], ["O", 0.149, 0.1485, 0.4377], ["O", 0.8691, 0.8974, 0.6293], ["O", 0.7416, 0.6726, 0.4688], ["Mg", 0.2232, 0.0733, 0.7917], ["O", 0.3847, 0.7259, 0.5215], ["Mg", 0.9378, 0.3453, 0.9052], ["O", 0.926, 0.0647, 0.8783], ["O", 0.7113, 0.719, 0.5918], ["O", 0.8543, 0.593, 0.5412], ["O", 0.258, 0.9599, 0.9569], ["Mg", 0.9556, 0.6483, 0.8556], ["O", 0.5755, 0.221, 0.9609], ["Si", 0.2704, 0.3653, 0.7794], ["O", 0.9162, 0.3791, 0.7675], ["O", 0.0099, 0.148, 0.5384], ["O", 0.1387, 0.6546, 0.8586], ["Mg", 0.1495, 0.097, 0.5061], ["O", 0.5734, 0.1799, 0.7829], ["O", 0.5169, 0.6211, 0.6388], ["Mg", 0.9976, 0.2195, 0.7881], ["O", 0.5571, 0.8164, 0.8796], ["O", 0.1852, 0.1141, 0.6695], ["Mg", 0.4744, 0.1829, 0.9126], ["Mg", 0.2945, 0.5976, 0.7241], ["O", 0.9596, 0.1247, 0.6401], ["O", 0.5029, 0.0893, 0.5473], ["O", 0.4933, 0.0232, 0.47], ["Mg", 0.8813, 0.8639, 0.9259], ["O", 0.8767, 0.8606, 0.9905], ["O", 0.6012, 0.6715, 0.8129], ["Si", 0.7096, 0.5733, 0.7958], ["Si", 0.9017, 0.9234, 0.4888], ["Mg", 0.5147, 0.9698, 0.8411], ["O", 0.7794, 0.5033, 0.9566], ["Si", 0.6122, 0.7306, 0.6331], ["Mg", 0.9028, 0.5753, 0.745], ["O", 0.9352, 0.8428, 0.8588], ["O", 0.3722, 0.659, 0.8239], ["O", 0.5563, 0.4232, 0.6936], ["O", 0.3003, 0.9591, 0.5198], ["Si", 0.2938, 0.8237, 0.5452], ["Mg", 0.7917, 0.8786, 0.5738], ["O", 0.8186, 0.0386, 0.5031], ["O", 0.3449, 0.8598, 0.5907], ["Mg", 0.6667, 0.3753, 0.8663]]}, "structure_after_r2scan": {"lattice_angstrom": [[10.88, 0.0, 0.0], [0.0, 10.88, 0.0], [0.0, 0.0, 32.294]], "sites_fractional": [["Si", 0.0486, 0.0386, 0.4218], ["Si", 0.2526, 0.2508, 0.4141], ["Si", 0.9612, 0.4807, 0.4208], ["Si", 0.2694, 0.7536, 0.4176], ["Si", 0.4673, 0.9701, 0.4224], ["Si", 0.7582, 0.2678, 0.4186], ["Si", 0.4449, 0.4719, 0.4221], ["Si", 0.7671, 0.756, 0.4248], ["Si", 0.1178, 0.3811, 0.3801], ["Si", 0.378, 0.1182, 0.3774], ["Si", 0.1273, 0.876, 0.3808], ["Si", 0.3694, 0.6166, 0.3743], ["Si", 0.6129, 0.3805, 0.382], ["Si", 0.8765, 0.1205, 0.3829], ["Si", 0.6223, 0.8677, 0.3844], ["Si", 0.8714, 0.6279, 0.3776], ["Si", 0.9961, 0.2488, 0.338], ["Si", 0.2494, 0.997, 0.336], ["Si", 0.001, 0.7525, 0.3373], ["Si", 0.242, 0.4961, 0.335], ["Si", 0.501, 0.2501, 0.3371], ["Si", 0.7495, 0.9946, 0.3399], ["Si", 0.5021, 0.7476, 0.3374], ["Si", 0.7426, 0.5002, 0.3374], ["Si", 0.125, 0.125, 0.2948], ["Si", 0.375, 0.375, 0.2948], ["Si", 0.125, 0.625, 0.2948], ["Si", 0.375, 0.875, 0.2948], ["Si", 0.625, 0.125, 0.2948], ["Si", 0.875, 0.375, 0.2948], ["Si", 0.625, 0.625, 0.2948], ["Si", 0.875, 0.875, 0.2948], ["Si", 0.0, 0.0, 0.2527], ["Si", 0.25, 0.25, 0.2527], ["Si", 0.0, 0.5, 0.2527], ["Si", 0.25, 0.75, 0.2527], ["Si", 0.5, 0.0, 0.2527], ["Si", 0.75, 0.25, 0.2527], ["Si", 0.5, 0.5, 0.2527], ["Si", 0.75, 0.75, 0.2527], ["Si", 0.125, 0.375, 0.2106], ["Si", 0.375, 0.125, 0.2106], ["Si", 0.125, 0.875, 0.2106], ["Si", 0.375, 0.625, 0.2106], ["Si", 0.625, 0.375, 0.2106], ["Si", 0.875, 0.125, 0.2106], ["Si", 0.625, 0.875, 0.2106], ["Si", 0.875, 0.625, 0.2106], ["Si", 0.0, 0.25, 0.1684], ["Si", 0.25, 0.0, 0.1684], ["Si", 0.0, 0.75, 0.1684], ["Si", 0.25, 0.5, 0.1684], ["Si", 0.5, 0.25, 0.1684], ["Si", 0.75, 0.0, 0.1684], ["Si", 0.5, 0.75, 0.1684], ["Si", 0.75, 0.5, 0.1684], ["Si", 0.125, 0.125, 0.1263], ["Si", 0.375, 0.375, 0.1263], ["Si", 0.125, 0.625, 0.1263], ["Si", 0.375, 0.875, 0.1263], ["Si", 0.625, 0.125, 0.1263], ["Si", 0.875, 0.375, 0.1263], ["Si", 0.625, 0.625, 0.1263], ["Si", 0.875, 0.875, 0.1263], ["Si", 0.0007, 0.9975, 0.0861], ["Si", 0.2525, 0.2471, 0.0832], ["Si", 0.0047, 0.4958, 0.0828], ["Si", 0.2536, 0.746, 0.0826], ["Si", 0.4986, 0.0019, 0.0839], ["Si", 0.7516, 0.2504, 0.0847], ["Si", 0.4954, 0.5054, 0.0827], ["Si", 0.7572, 0.7473, 0.0848], ["Si", 0.1272, 0.3687, 0.0392], ["Si", 0.3777, 0.1237, 0.0389], ["Si", 0.1294, 0.8784, 0.0442], ["Si", 0.3704, 0.6261, 0.0344], ["Si", 0.6322, 0.3824, 0.044], ["Si", 0.8763, 0.1212, 0.0444], ["Si", 0.6307, 0.8776, 0.0455], ["Si", 0.8867, 0.6258, 0.0406], ["Si", 0.0107, 0.2245, 0.0003], ["Si", 0.2212, 0.0202, 0.9996], ["Si", 1.0, 0.7699, 0.9997], ["Si", 0.278, 0.4565, 0.9946], ["Si", 0.5017, 0.2681, 0.0025], ["Si", 0.7773, 0.9724, 0.0026], ["Si", 0.5265, 0.7477, 0.0016], ["Si", 0.7275, 0.5353, 0.0028], ["O", 0.4665, 0.2082, 0.705], ["O", 0.0542, 0.0386, 0.8111], ["O", 0.3878, 0.096, 0.817], ["O", 0.35, 0.3549, 0.4347], ["Mg", 0.8606, 0.75, 0.6597], ["Mg", 0.4827, 0.6402, 0.8721], ["Mg", 0.269, 0.2573, 0.6274], ["O", 0.2835, 0.0201, 0.7375], ["O", 0.5534, 0.8638, 0.6236], ["O", 0.6226, 0.5358, 0.8939], ["Si", 0.2378, 0.5757, 0.838], ["Si", 0.0192, 0.9749, 0.8551], ["O", 0.9966, 0.218, 0.7077], ["Mg", 0.7237, 0.2896, 0.7755], ["O", 0.4474, 0.657, 0.7412], ["O", 0.2815, 0.495, 0.5169], ["O", 0.1178, 0.1259, 0.9846], ["O", 0.4245, 0.0757, 0.6193], ["Si", 0.4182, 0.9282, 0.6244], ["Si", 0.2338, 0.3791, 0.9033], ["O", 0.7577, 0.2762, 0.7151], ["O", 0.177, 0.2488, 0.781], ["Si", 0.8377, 0.0371, 0.6288], ["Si", 0.6776, 0.3155, 0.5047], ["Si", 0.409, 0.0654, 0.5078], ["O", 0.5439, 0.3228, 0.5228], ["O", 0.7616, 0.0119, 0.9541], ["Si", 0.4267, 0.3504, 0.6976], ["O", 0.3062, 0.4847, 0.8731], ["O", 0.1011, 0.3145, 0.6402], ["O", 0.9211, 0.451, 0.6883], ["O", 0.9485, 0.5437, 0.4677], ["O", 0.1793, 0.7047, 0.7474], ["O", 0.6243, 0.6384, 0.9897], ["O", 0.5736, 0.2581, 0.614], ["Mg", 0.4571, 0.0743, 0.7471], ["O", 0.3553, 0.2598, 0.5759], ["O", 0.4534, 0.5571, 0.4639], ["O", 0.802, 0.6674, 0.8231], ["O", 0.2224, 0.459, 0.9475], ["O", 0.1013, 0.3494, 0.8849], ["O", 0.3075, 0.2471, 0.9094], ["Mg", 0.7563, 0.1907, 0.9501], ["Si", 0.8646, 0.1373, 0.538], ["Si", 0.0575, 0.1891, 0.6628], ["O", 0.3184, 0.4059, 0.7322], ["O", 0.7868, 0.2628, 0.5343], ["Mg", 0.0001, 0.7127, 0.5555], ["O", 0.8316, 0.1941, 0.8146], ["Si", 0.455, 0.7187, 0.7868], ["Mg", 0.597, 0.5993, 0.708], ["O", 0.1526, 0.7798, 0.5457], ["O", 0.9555, 0.7137, 0.7088], ["Si", 0.7938, 0.5863, 0.5871], ["O", 0.8518, 0.8684, 0.4434], ["O", 0.1447, 0.9524, 0.881], ["O", 0.6882, 0.2344, 0.4615], ["Mg", 0.6382, 0.2158, 0.6722], ["Mg", 0.1803, 0.79, 0.9107], ["Mg", 0.0464, 0.4976, 0.6485], ["O", 0.124, 0.879, 0.6912], ["Si", 0.7992, 0.1254, 0.8575], ["Si", 0.4744, 0.2204, 0.8168], ["O", 0.2014, 0.4866, 0.7988], ["O", 0.3991, 0.3694, 0.9878], ["O", 0.8046, 0.0618, 0.5782], ["O", 0.3555, 0.7544, 0.9055], ["Mg", 0.5436, 0.4416, 0.6245], ["O", 0.5099, 0.8359, 0.9609], ["O", 0.3628, 0.3797, 0.6541], ["Si", 0.7582, 0.5702, 0.9124], ["Mg", 0.7398, 0.8173, 0.8568], ["O", 0.5382, 0.25, 0.8607], ["O", 0.3522, 0.9157, 0.6694], ["O", 0.7271, 0.5905, 0.75], ["O", 0.7222, 0.4524, 0.4905], ["O", 0.0345, 0.9811, 0.4704], ["Si", 0.104, 0.7337, 0.7063], ["O", 0.6908, 0.437, 0.8108], ["O", 0.689, 0.709, 0.6695], ["O", 0.8974, 0.8374, 0.5264], ["O", 0.1553, 0.6248, 0.6742], ["O", 0.7906, 0.7156, 0.9104], ["O", 0.2362, 0.6719, 0.4586], ["O", 0.3935, 0.339, 0.8038], ["Si", 0.4606, 0.8571, 0.9138], ["Si", 0.2346, 0.9789, 0.6924], ["Si", 0.8145, 0.5643, 0.4904], ["O", 0.8643, 0.4994, 0.8853], ["Si", 0.8952, 0.3292, 0.7156], ["O", 0.7034, 0.0105, 0.8531], ["O", 0.8751, 0.3596, 0.4271], ["Mg", 0.3675, 0.3413, 0.5208], ["O", 0.9242, 0.2658, 0.9614], ["Si", 0.4785, 0.1804, 0.5862], ["O", 0.4343, 0.0024, 0.9003], ["O", 0.7312, 0.0737, 0.6588], ["Si", 0.3344, 0.6084, 0.4925], ["O", 0.4768, 0.8646, 0.7899], ["O", 0.7152, 0.4769, 0.6028], ["O", 0.7707, 0.24, 0.8911], ["O", 0.9242, 0.6251, 0.611], ["O", 0.317, 0.1776, 0.4969], ["Mg", 0.2519, 0.0669, 0.9096], ["O", 0.0404, 0.7619, 0.9508], ["O", 0.3671, 0.8611, 0.4308], ["O", 0.1487, 0.1501, 0.4371], ["O", 0.861, 0.89, 0.624], ["O", 0.74, 0.6743, 0.4668], ["Mg", 0.2206, 0.0711, 0.7909], ["O", 0.3796, 0.7257, 0.5208], ["Mg", 0.939, 0.3461, 0.9063], ["O", 0.9296, 0.0762, 0.8788], ["O", 0.7039, 0.7149, 0.588], ["O", 0.8521, 0.5945, 0.5388], ["O", 0.2576, 0.9546, 0.957], ["Mg", 0.9477, 0.6544, 0.8598], ["O", 0.5756, 0.2192, 0.9612], ["Si", 0.2672, 0.3652, 0.7791], ["O", 0.9201, 0.3753, 0.7632], ["O", 0.0099, 0.1476, 0.5371], ["O", 0.129, 0.6526, 0.8596], ["Mg", 0.1504, 0.0978, 0.505], ["O", 0.5742, 0.1825, 0.782], ["O", 0.5015, 0.6177, 0.6306], ["Mg", 0.9985, 0.2253, 0.7924], ["O", 0.5616, 0.8158, 0.878], ["O", 0.1871, 0.1073, 0.6676], ["Mg", 0.4779, 0.1825, 0.9118], ["Mg", 0.2902, 0.5928, 0.718], ["O", 0.9667, 0.1085, 0.6354], ["O", 0.5044, 0.0865, 0.5461], ["O", 0.4942, 0.0223, 0.4689], ["Mg", 0.8833, 0.8625, 0.9291], ["O", 0.8796, 0.8628, 0.9928], ["O", 0.5702, 0.6484, 0.8119], ["Si", 0.7021, 0.5815, 0.7991], ["Si", 0.8995, 0.9271, 0.4868], ["Mg", 0.5176, 0.9669, 0.8396], ["O", 0.7753, 0.4952, 0.9567], ["Si", 0.6023, 0.7216, 0.6287], ["Mg", 0.8992, 0.5638, 0.7366], ["O", 0.9343, 0.8505, 0.8635], ["O", 0.3509, 0.6659, 0.8217], ["O", 0.5522, 0.4303, 0.6944], ["O", 0.3003, 0.9603, 0.5184], ["Si", 0.2894, 0.8252, 0.5438], ["Mg", 0.7741, 0.8791, 0.5698], ["O", 0.8182, 0.0449, 0.4998], ["O", 0.3395, 0.86, 0.5895], ["Mg", 0.6675, 0.377, 0.8661]]}, "definitions": "The barrier for holes is the channel's valence edge less the insulator's, and that for electrons is the insulator's conduction edge less the channel's. By our own rule, the glass's valence edge passes over one filled level for every 20 anions, which in oxides usually puts it 0.2 to 0.7 eV under the highest, and with nitrogen can put it further. Its conduction edge passes over up to as many empty levels that are spread over fewer than ten atoms.", "run_times": ["r²SCAN and HSE06 on the channel's crystal in our DFT code (8 atoms): 26 s on 16 vCPUs (Intel Xeon).", "melt, quench and vibrations of the glass with PET-MAD, 6 runs (120 atoms): 3,242 to 4,259 s each on 4 vCPUs (AMD EPYC).", "r²SCAN relaxation of the glass in our DFT code, 6 runs (120 atoms): 161 to 710 s each on 16 vCPUs (Intel Xeon).", "levels of the glass in our DFT code, once with HSE06 and twice with dielectric-dependent PBE0, 6 runs (120 atoms): 285 to 844 s each on 16 vCPUs (AMD EPYC, Intel Xeon).", "melt and quench of the insulator on the channel with PET-MAD, 10 runs (239 atoms): 535 to 1,607 s each on 16 vCPUs (AMD EPYC, Intel Xeon).", "r²SCAN relaxation of the stack in our DFT code, 10 runs (239 atoms): 102 to 289 s each on 16 vCPUs (AMD EPYC, Intel Xeon)."]}